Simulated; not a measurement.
{"formula": "CsV2O4(IO3)3", "space_group": "Ima2", "property": "spontaneous polarisation and its reversal", "method": {"name": "r²SCAN, with a search for a non-polar structure from which the Berry phase could be followed, at 0 K", "program": "The DFT code, with our own scripts for that search", "known_error": "In our tests on eight crystals a second program repeated the reference's energy within about 4 meV per atom, but those references all had sound paths to their crystals, and lay less than 200 meV per atom above them."}, "notes": ["The reference was relaxed with its symmetry held, and is given with its own axes, origin and order of sites.", "The search went on to far references, which take a large shear, or a shift of over 1.2 Å for some atom or 0.56 Å as a root mean square.", "Of two far references that were found, DFT was given only the one that a learned potential, PET-OMat, chose after relaxing each itself. No value here is the potential's.", "References were sought only in the crystal's primitive cell. An antipolar order that needs a larger cell wasn't tried, and could lie far lower, even below the crystal.", "The values leave out spin–orbit coupling.", "The remaining notes are on the crystal's structure and ground state.", "The gap in r²SCAN is typically 20 to 30% too narrow, by our tests."], "caution": "Some of these results are doubtful; see the notes after them.", "structure": {"cell": {"a": 13.883, "b": 10.477, "c": 8.155}, "sites": [["Cs", "4b", 0.25, 0.1087, 0.0002], ["V", "8c", 0.129, 0.0169, 0.492], ["I", "4b", 0.25, 0.7312, 0.2198], ["I", "8c", 0.0075, 0.2446, 0.2661], ["O", "4a", 0, 0, 0.5299], ["O", "4b", 0.25, 0.5134, 0.9119], ["O", "4b", 0.25, 0.6718, 0.4256], ["O", "8c", 0.0198, 0.1662, 0.9524], ["O", "8c", 0.0979, 0.6454, 0.8082], ["O", "8c", 0.1041, 0.123, 0.3005], ["O", "8c", 0.1517, 0.1276, 0.6227], ["O", "8c", 0.1491, 0.6286, 0.1467]], "relaxed_in": "r²SCAN", "starting_structure": "a measured one from the Crystallography Open Database"}, "values": {"spontaneous_polarisation_μC_per_cm2": null, "switching_barrier_upper_bound_meV_per_atom": null, "polar_well_depth_upper_bound_meV_per_atom": null, "ideal_switching_field_upper_bound_MV_per_cm": null, "reference_energy_above_the_crystal_meV_per_atom": 174, "reference_structure": {"space_group": "Imma", "cell": {"a": 7.662, "b": 13.64, "c": 11.151}, "sites": [["Cs", "4e", 0, 0.25, 0.6303], ["V", "8h", 0, 0.1278, 0.969], ["I", "4c", 0.25, 0.25, 0.25], ["I", "8g", 0.25, 0.0094, 0.25], ["O", "4a", 0, 0, 0], ["O", "4e", 0, 0.25, 0.0405], ["O", "4e", 0, 0.25, 0.3089], ["O", "8h", 0, 0.0015, 0.3041], ["O", "16j", 0.1713, 0.1324, 0.8772], ["O", "16j", 0.2005, 0.1142, 0.1415]]}}, "ground_state": {"method": "r²SCAN", "program": "dft", "energy_above_hull_meV_per_atom": 0, "magnetic_order": "none"}, "notes_on_the_results": {"notes": ["No polarisation or barrier is given. The reference is a non-polar structure halfway to the reversed crystal, but it has no gap, or one under 0.15 eV, in r²SCAN (whose gaps are usually too narrow). Each atom is taken straight to a nearby place of its kind in the reversed copy, so routes on which a group turns far, and most on which layers slide, aren't tried.", "With no path to it, a reference this high says little of how firmly the crystal is polar, and no depth is given for the polar well.", "A far one, in space group C2/c, lies 253 meV per atom above the crystal. It gives no polarisation, since on the way to it the gap closes, or falls under 0.15 eV, in r²SCAN (whose gaps are usually too narrow)."]}, "run_times": {"this_property": ["r²SCAN relaxation, 4 runs (38 atoms): from 12 s (24 k-points, 2 steps) to 40 s (75 k-points, 7 steps) on 16 vCPUs (AMD EPYC), summing to 1.8 min.", "r²SCAN single point, 2 runs (38 atoms): 20 s (75 k-points) and 37 s (192 k-points) on 16 vCPUs (AMD EPYC).", "The learned potential PET-OMat, screening of polarisation-switching paths (38 atoms, 2 paths): 26 s on 4 vCPUs (Intel Xeon).", "r²SCAN single point with band energies, 2 runs (38 atoms, 24 k-points): 10 s (bands at 6 k-points) and 23 s (bands at 52 k-points) on 16 vCPUs (AMD EPYC).", "r²SCAN single point with Berry-phase polarisation, 6 runs (38 atoms, 4×4×4 k-mesh): 21 to 38 s each on 16 vCPUs (AMD EPYC), summing to 3.0 min.", "r²SCAN single point with Berry-phase polarisation, stopped by an error, 2 runs (38 atoms, 4×4×4 k-mesh): 5.5 to 6.0 min each on 16 vCPUs (AMD EPYC).", "Together these used 4.8 vCPU-hours."]}}